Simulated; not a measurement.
{"formula": "ZnGeAs2", "space_group": "P-4m2", "property": "dielectric response", "method": {"name": "r²SCAN perturbation theory, at 0 K", "program": "dft", "known_error": "In our tests against measurements, in r²SCAN, electronic permittivities were typically 5% off (81 crystals)."}, "notes": ["HSE06, or a U, can also open a gap in a crystal that is really a metal, and an insulator's response then doesn't apply to it."], "caution": "Some of these results are doubtful; see the notes after them.", "structure": {"cell": {"a": 3.98, "c": 5.685}, "sites": [["Zn", "1a", 0, 0, 0], ["Ge", "1c", 0.5, 0.5, 0.5], ["As", "2g", 0, 0.5, 0.2435]], "relaxed_in": "r²SCAN", "starting_structure": "a calculated one from the Materials Project"}, "values": {"static_permittivity": null, "electronic_permittivity": null, "ionic_permittivity": null, "refractive_index": null, "principal_refractive_indices": null, "birefringence": null, "reflectance_below_the_gap": null, "electronic_polarisability_Å3_per_formula_unit": null, "static_permittivity_tensor": null, "electronic_permittivity_tensor": null, "born_charges_e": null, "infrared_active_frequencies_cm-1": null, "permittivity_that_each_adds": null, "other_optical_frequencies_cm-1": null, "highest_polar_longitudinal_frequency_cm-1": null}, "ground_state": {"method": "r²SCAN", "program": "dft", "energy_above_hull_meV_per_atom": 27, "magnetic_order": "none"}, "notes_on_the_results": {"notes": ["No permittivity is given. In r²SCAN the crystal has no gap, so it screens a steady field completely.", "The crystal has no gap in r²SCAN, and a separate run found one of 0.20 eV in HSE06.", "The remaining notes are on the crystal's structure and ground state.", "The crystal lies 27 meV per atom above another structure of this formula, a measured one (COD 2310650) in space group I-42d.", "The ground state's bands, in r²SCAN, touch or overlap only slightly, and that functional can close a real gap."]}}